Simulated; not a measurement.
{"formula": "GaSnSbO6", "space_group": "P-31c", "property": "spin–orbit splittings at the band edges", "method": {"name": "r²SCAN with spin–orbit coupling", "program": "dft", "known_error": "In our tests on 11 semiconductors with no atom heavier than tellurium, r²SCAN's split-off energies were typically 5% under the measured ones (in Carrier and Wei, arXiv:cond-mat/0403409), while its gaps are usually too narrow, and its spin splittings have had only one test against measurement (Sakano et al., arXiv:1205.3005)."}, "notes": ["The bands, and so the gap, were made self-consistent with spin–orbit coupling, with no atom moved.", "The crystal has an inversion, which with time reversal keeps every level twofold, so no band's spins are split.", "Coordinates of k are in the reciprocal axes of the conventional cell.", "The remaining notes are on the crystal's structure and ground state.", "The gap of an oxide of Zn, Cd, In or tetravalent Sn in r²SCAN is often half the real one."], "structure": {"cell": {"a": 5.071, "c": 8.902}, "sites": [["Ga", "2c", "1/3", "2/3", 0.25], ["Sn", "2b", 0, 0, 0], ["Sb", "2d", "2/3", "1/3", 0.25], ["O", "12i", 0.0008, 0.3435, 0.1304]], "relaxed_in": "r²SCAN", "starting_structure": "a calculated one from the Alexandria database"}, "values": {"r²SCAN_gap_without_the_coupling_eV": 1.95, "r²SCAN_gap_with_the_coupling_eV": 1.95, "valence_top_at": "near k = (0.17, 0, 0)", "conduction_bottom_at": "Γ", "valence_spin_splitting_meV": 0, "valence_spin_splitting_coefficient_α_eV_Å": 0, "conduction_spin_splitting_meV": 0, "conduction_spin_splitting_coefficient_α_eV_Å": 0}, "ground_state": {"method": "r²SCAN", "program": "dft", "energy_above_hull_meV_per_atom": 50, "magnetic_order": "none"}, "notes_on_the_results": {"notes": ["Without the coupling, neither edge is a threefold level that lies clear of the other bands, so no split-off energy is given."]}, "run_times": {"this_property": ["r²SCAN+SOC single point with band energies (18 atoms, 48 k-points, with a search for the band edges over many further k-points): 12 s on 16 vCPUs (AMD EPYC)."]}}